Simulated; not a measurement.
{"formula": "CsNaMg2P2", "space_group": "P4mm", "property": "refractive index and optical absorption", "method": {"name": "r²SCAN+rVV10 by independent particles, moved to HSE06's gap, without excitons, local fields, phonons or spin–orbit coupling", "program": "dft", "known_error": "In our tests on 54 crystals with direct gaps over 1.2 eV, it missed the refractive index measured below the gap by 3% on average, while Abbe numbers were about a quarter too high, and absorption near the edge was often only half the measured."}, "notes": ["The onsets share the error of HSE06's gap. In our tests on 150 semiconductors to which it gave 1 to 4 eV, HSE06 missed the measured gap by 0.3 eV on average, and was up to about 1 eV too narrow in ionic ones.", "The remaining notes are on the crystal's structure and ground state.", "The gap in r²SCAN+rVV10 is typically 20 to 30% too narrow, by our tests."], "caution": "Some of these results are doubtful; see the notes after them.", "values": {"refractive_index_at_long_wavelengths": 2.48, "electronic_permittivity": 6.14, "refractive_index_at_589_nm": 2.86, "refractive_index_at_589_nm_by_polarisation": {"across c": 2.85, "along c": 2.88}, "birefringence_at_long_wavelengths": 0.02, "birefringence_at_589_nm": 0.03, "abbe_number": null, "onset_of_direct_absorption_at_1_per_μm_eV": 1.93, "onset_above_band_gap_eV": 0.11, "onset_of_direct_absorption_at_10_per_μm_eV": 2.62, "direct_absorption_at_589_nm_per_μm": 2.6, "efficiency_of_an_ideal_solar_cell_0.5_μm_thick_by_direct_absorption_percent": 22.1}, "structure": {"cell": {"a": 4.361, "c": 8.429}, "sites": [["Cs", "1a", 0, 0, 0], ["Na", "1b", 0.5, 0.5, 0.3439], ["Mg", "2c", 0.5, 0, 0.618], ["P", "1a", 0, 0, 0.4385], ["P", "1b", 0.5, 0.5, 0.7788]], "relaxed_in": "r²SCAN+rVV10", "starting_structure": "a calculated one from the Open Quantum Materials Database"}, "ground_state": {"method": "r²SCAN+rVV10", "program": "dft", "energy_above_hull_meV_per_atom": 46, "magnetic_order": "none"}, "notes_on_the_results": {"notes": ["Every transition is moved up by 0.29 eV, which makes the least direct gap 1.89 eV, as in HSE06. The band gap in HSE06 is 1.82 eV, and without phonons nothing is absorbed between the two.", "The transition across r²SCAN+rVV10's least direct gap, at Γ, is allowed: its Kane energy 2|p|²/m is 3.63 eV, as a mean over polarisations (5.5 across c and 0.00 along c). That is summed over the 2 transitions within about 0.03 eV of the lowest.", "Some polarisation reaches 1 per μm at 1.91 eV, and at 2.37 eV all of them do, a spread of 0.46 eV. By axis, it is first reached at 1.91 eV across c and 2.37 eV along c.", "Up to 9 eV, the mean ε₂, smoothed by 0.1 eV, has peaks of 4.4 at 2.8 eV and 12 at 5.1 eV.", "Light of 589 nm lies above the direct gap, so the index there is the real part of a complex one, which we haven't tested and which can change fast with the wavelength. The mean index rises by 0.3099 from 656 to 486 nm, for an Abbe number of 6.0, which doesn't count, since the crystal absorbs at or near those wavelengths.", "Sunlight (AM1.5G) offers 19.2 mA/cm² above the band gap of 1.82 eV, of which a film 500 nm thick on a mirror, with no reflection at its front, absorbs 15.9 by direct transitions. With only the radiative loss of a perfect absorber with that gap, a film's efficiency would be 22.1%."]}, "run_times": {"this_property": ["HSE06 single point with band energies (6 atoms, 64 k-points, bands at 1 k-point): 9 s on 16 vCPUs (Intel Xeon).", "r²SCAN+rVV10 single point with independent-particle optics (6 atoms, 100 k-points, 50-point k-mesh for the optics, 54 bands, k·p interpolation between the k-points): 35 s on 4 vCPUs (Intel Xeon).", "r²SCAN+rVV10 single point with independent-particle optics (6 atoms, 100 k-points, 1 k-point for the optics, 12 empty bands): 19 s on 4 vCPUs (Intel Xeon).", "Together these used 6.0 vCPU-minutes."]}}